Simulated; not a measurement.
{"material": "amorphous SiO₂/largely crystalline HfO₂ with an oxide layer of 50% B and 50% Pa, at 3.6×10¹⁴ cations/cm²", "family": "thinner and thicker dipole layers between amorphous silica and largely crystalline hafnia", "design": {"dopant": "Pa", "codopant": "B", "share": 50, "cations": 4}, "added_cations_1e14_per_cm2": {"B": 1.81, "Pa": 1.81}, "method": "Learned potentials made this structure. NEP89 quenched the two films, and PET-MAD relaxed them, and then, with every mass set to 25 u, melted the middle of the stack at 5000 K, held it at 3200 K for 4.5 ps, cooled it to 1400 K in 9 ps and then to 100 K, and relaxed it. r²SCAN at 500 eV (PAW, Γ point, dipole correction) then relaxed it for up to 12 steps, towards 0.12 eV/Å. Atoms tagged 0 stayed where the potentials put them, and those tagged 2 moved as one body. The undoped stacks' and crystalline oxides' values were calculated beforehand in the DFT code, with the same PAW files. A threshold shift is the vacuum step of a blank, which is the same stack with a layer of HfO₂, less this stack's. The blank's layer has as many cations as this one. What HSE06 adds to the blank is taken from a blank with eight. No cell was tested for whether bonds still join the silica to the hafnia.", "check_against_measurements": "At this dose the method failed its check. With La, Al and Y, mean shifts from the blank were 0.165 V off, where predicting no shift gives 0.166, though the three came out in the measured order. From the stack with no layer, which wasn't the check's zero, they were 0.05 V off. The measured values were interpolated or scaled from other doses, and the other elements and quantities are unchecked at this one. No measured shift was compared for B. No measured shift was compared for Pa.", "limits": "There is no silicon channel, gate metal or fixed charge, and the layer was put at the interface by hand. The potentials have no explicit long-range electrostatics. PET-MAD's energies favour large dipoles more than r²SCAN's do, so it probably exaggerates differences between layers. The slab's free faces can set its gap. The melt's height is fixed by an assumed volume for each oxide, which the added thickness mostly repeats.", "note": "This is one small glass. Its step scatters from glass to glass by 0.6 to 1.2 V, depending on the layer, so only the mean of many is a prediction. A state's shares are as the DFT code divides it among the atoms, and another division would give other shares.", "zero_of_the_shifts": "The blank only adds HfO₂ to HfO₂, which should shift nothing, yet its vacuum step lies 0.21 ± 0.05 V from that of the stack with no layer, for an unknown cause. So the zero of these shifts is unsure by about that much, and those from the blank were mostly more negative than the measured ones.", "threshold_shift_of_all_cells_V": {"mean": -0.231, "standard_error": 0.065, "cells": 126, "mean_from_the_stack_with_no_layer": -0.014}, "r2SCAN": {"vacuum_step_hafnia_less_silica_eV": -0.66, "slab_gap_eV": 2.005, "highest_filled_state_shares": {"O": 0.96, "Si": 0.0, "Hf": 0.04, "B": 0.0, "Pa": 0.0}, "lowest_empty_state_shares": {"O": 0.09, "Si": 0.0, "Hf": 0.0, "B": 0.0, "Pa": 0.91}, "threshold_shift_V": -0.4, "largest_force_left_eV_per_angstrom": 0.944, "dopants": {"B": {"effective_coordination_number": 2.92, "oxygen_bond_angstrom": 1.373, "share_of_its_oxygens_on_Si": 0.0, "share_of_its_oxygens_on_Hf": 0.83}, "Pa": {"effective_coordination_number": 5.13, "oxygen_bond_angstrom": 2.185, "share_of_its_oxygens_on_Si": 0.73, "share_of_its_oxygens_on_Hf": 0.36}}, "Si_O_Si_bridges": 41, "oxygens_on_one_Si": 14, "O_O_bonds": 0}, "structure_from_the_learned_potentials": {"cell_angstrom": [10.5, 10.5, 28.0], "elements": "O O Si O O O O Si Si O O Si O O O Si O O Si Si Si O O Si O O O Si O O Si Si O O O O O Si Si O O O Si Si O O Si O O Si O O O O O O O O O Si O Si Si O O O O Si Si O O Si Hf O O O Hf Hf O O O Hf O Hf O Hf Hf O O Hf Hf O O O O Hf O O O O Hf Hf O Hf Hf O O O O O O O O O Hf Hf Hf Hf O O O O O Hf O O Hf O O O O Hf O O O Hf Hf O O O Hf O O O O B O O Pa O O O O O Pa B", "tags": "100010111010110001101101111100110011101101010001000101011110010100001000112212121111212222222122211212122112112211121222122111111112122211221221111111111111", "positions_angstrom": [[9.364, 2.187, 11.445], [0.514, 7.755, 8.086], [7.578, 5.099, 6.125], [5.448, 2.96, 7.479], [9.768, 10.296, 11.073], [6.96, 9.418, 5.908], [1.839, 3.804, 17.13], [10.058, 2.074, 12.94], [3.412, 0.057, 9.53], [1.35, 4.02, 5.54], [1.068, 5.747, 14.822], [0.034, 3.964, 6.525], [0.87, 1.99, 9.932], [5.047, 9.177, 12.943], [3.249, 5.728, 5.771], [6.077, 6.374, 8.379], [7.47, 6.648, 5.551], [9.726, 6.154, 9.658], [9.973, 1.191, 10.244], [3.808, 7.034, 6.535], [5.817, 2.299, 11.752], [6.602, 3.656, 11.428], [5.039, 7.69, 5.706], [8.453, 9.429, 11.541], [0.435, 6.354, 11.954], [7.289, 9.71, 10.46], [5.822, 1.491, 10.356], [6.651, 5.284, 11.4], [6.71, 7.757, 7.812], [0.316, 5.029, 7.716], [6.15, 0.035, 9.728], [3.481, 8.648, 13.1], [4.504, 6.445, 7.909], [2.979, 3.756, 7.612], [9.952, 3.372, 13.864], [2.914, 0.563, 10.974], [8.991, 7.953, 11.446], [4.164, 3.02, 8.436], [9.471, 6.462, 11.223], [0.831, 1.226, 15.596], [4.05, 3.232, 5.288], [1.841, 6.163, 9.767], [5.555, 2.891, 5.873], [10.091, 0.141, 15.23], [9.461, 0.794, 8.719], [3.743, 1.508, 8.844], [9.966, 0.881, 7.189], [4.769, 9.689, 9.673], [0.534, 10.145, 6.877], [2.902, 4.169, 6.021], [2.411, 9.718, 8.616], [6.221, 6.032, 9.981], [6.595, 4.036, 5.361], [4.331, 2.736, 12.395], [0.008, 2.388, 6.913], [7.697, 9.528, 12.974], [5.607, 5.702, 12.606], [2.705, 5.064, 12.061], [2.834, 7.773, 11.801], [0.559, 6.25, 8.727], [9.084, 4.483, 5.959], [6.278, 10.191, 13.44], [1.488, 8.949, 7.53], [4.053, 3.731, 9.882], [8.576, 0.774, 6.379], [6.12, 1.372, 5.698], [6.996, 5.216, 7.66], [7.029, 0.372, 6.634], [1.99, 6.401, 11.413], [2.605, 8.134, 6.645], [6.599, 0.377, 8.258], [6.583, 7.89, 6.187], [0.474, 3.482, 18.596], [2.593, 3.334, 14.45], [6.564, 5.549, 22.704], [1.644, 0.301, 20.898], [6.461, 3.704, 18.7], [2.756, 9.048, 21.18], [9.856, 3.936, 16.856], [9.421, 3.799, 20.699], [10.144, 1.565, 18.386], [3.632, 4.671, 17.716], [6.354, 1.189, 12.761], [0.851, 7.167, 18.714], [4.121, 2.051, 22.668], [8.196, 0.297, 18.233], [0.169, 0.298, 22.285], [4.174, 0.302, 20.704], [9.37, 2.05, 22.659], [2.758, 2.051, 21.189], [8.005, 5.548, 21.176], [9.368, 5.554, 22.655], [6.565, 9.044, 22.704], [2.051, 2.074, 19.139], [1.312, 2.049, 22.712], [5.42, 0.295, 22.289], [4.172, 3.798, 20.705], [3.164, 7.575, 14.305], [7.712, 2.142, 19.147], [6.891, 3.796, 20.897], [5.648, 1.578, 16.193], [5.419, 7.296, 22.282], [7.09, 3.203, 16.788], [5.419, 3.797, 22.29], [8.007, 2.048, 21.182], [7.463, 7.239, 17.1], [2.723, 9.262, 18.994], [1.642, 3.799, 20.899], [7.764, 5.379, 18.961], [5.887, 3.54, 14.844], [9.419, 7.298, 20.693], [6.892, 0.297, 20.895], [0.114, 9.069, 18.754], [0.341, 9.202, 15.024], [0.696, 3.924, 15.337], [0.167, 3.799, 22.288], [8.821, 5.776, 17.178], [2.755, 5.55, 21.182], [1.311, 5.551, 22.706], [9.423, 0.302, 20.697], [10.428, 7.013, 16.858], [4.17, 7.296, 20.698], [6.564, 2.045, 22.708], [1.061, 0.294, 18.894], [6.39, 0.526, 17.608], [4.664, 8.261, 17.936], [2.465, 1.205, 14.461], [1.218, 1.917, 12.683], [5.335, 5.506, 18.503], [7.696, 5.11, 15.546], [2.683, 9.999, 13.511], [0.166, 7.298, 22.28], [7.649, 9.031, 19.1], [1.638, 7.299, 20.888], [4.122, 9.046, 22.654], [8.005, 9.047, 21.174], [1.405, 7.586, 15.446], [2.492, 5.718, 19.048], [6.889, 7.298, 20.887], [1.313, 9.045, 22.704], [6.33, 7.385, 18.603], [9.371, 9.049, 22.65], [4.12, 5.551, 22.66], [10.373, 5.453, 18.836], [8.224, 5.565, 11.723], [3.36, 8.469, 18.043], [9.005, 0.092, 16.402], [6.195, 0.088, 14.975], [4.14, 4.832, 13.906], [3.959, 5.372, 15.875], [4.762, 3.013, 17.829], [3.767, 1.144, 15.856], [9.583, 0.764, 13.796], [2.39, 7.797, 17.236], [2.534, 2.694, 11.055], [6.934, 4.03, 15.657]]}, "structure_after_r2SCAN": {"cell_angstrom": [10.5, 10.5, 28.0], "elements": "O O Si O O O O Si Si O O Si O O O Si O O Si Si Si O O Si O O O Si O O Si Si O O O O O Si Si O O O Si Si O O Si O O Si O O O O O O O O O Si O Si Si O O O O Si Si O O Si Hf O O O Hf Hf O O O Hf O Hf O Hf Hf O O Hf Hf O O O O Hf O O O O Hf Hf O Hf Hf O O O O O O O O O Hf Hf Hf Hf O O O O O Hf O O Hf O O O O Hf O O O Hf Hf O O O Hf O O O O B O O Pa O O O O O Pa B", "tags": "100010111010110001101101111100110011101101010001000101011110010100001000112212121111212222222122211212122112112211121222122111111112122211221221111111111111", "positions_angstrom": [[9.476, 2.246, 11.387], [0.514, 7.755, 8.086], [7.578, 5.099, 6.125], [5.448, 2.96, 7.479], [9.814, 10.322, 11.092], [6.96, 9.418, 5.908], [1.856, 4.093, 16.94], [10.178, 2.149, 12.879], [3.442, 0.036, 9.514], [1.35, 4.02, 5.54], [1.474, 5.924, 14.39], [0.034, 3.964, 6.525], [0.979, 1.909, 9.908], [5.137, 9.288, 12.68], [3.249, 5.728, 5.771], [6.077, 6.374, 8.379], [7.47, 6.648, 5.551], [9.73, 6.124, 9.654], [10.041, 1.188, 10.221], [3.808, 7.034, 6.535], [5.875, 2.305, 11.736], [6.606, 3.678, 11.386], [5.039, 7.69, 5.706], [8.502, 9.446, 11.537], [0.461, 6.394, 11.922], [7.32, 9.731, 10.478], [5.82, 1.465, 10.362], [6.665, 5.305, 11.376], [6.71, 7.757, 7.812], [0.316, 5.029, 7.716], [6.169, 0.019, 9.728], [3.694, 8.575, 12.976], [4.504, 6.445, 7.909], [2.979, 3.756, 7.612], [10.194, 3.525, 13.68], [2.992, 0.495, 10.993], [9.015, 7.969, 11.389], [4.164, 3.02, 8.436], [9.483, 6.472, 11.208], [1.019, 0.705, 15.72], [4.05, 3.232, 5.288], [1.858, 6.173, 9.729], [5.555, 2.891, 5.873], [10.091, -0.011, 15.058], [9.461, 0.794, 8.719], [3.743, 1.508, 8.844], [9.966, 0.881, 7.189], [4.797, 9.663, 9.618], [0.534, 10.145, 6.877], [2.902, 4.169, 6.021], [2.411, 9.718, 8.616], [6.245, 6.049, 9.964], [6.595, 4.036, 5.361], [4.361, 2.594, 12.376], [0.008, 2.388, 6.913], [7.784, 9.554, 12.995], [5.594, 5.784, 12.51], [2.709, 5.021, 11.982], [2.858, 7.762, 11.748], [0.559, 6.25, 8.727], [9.084, 4.483, 5.959], [6.348, 10.254, 13.341], [1.488, 8.949, 7.53], [4.073, 3.707, 9.892], [8.576, 0.774, 6.379], [6.12, 1.372, 5.698], [6.996, 5.216, 7.66], [7.029, 0.372, 6.634], [2.013, 6.373, 11.364], [2.605, 8.134, 6.645], [6.599, 0.377, 8.258], [6.583, 7.89, 6.187], [0.42, 3.76, 18.368], [2.572, 3.232, 14.425], [6.501, 5.801, 22.333], [1.582, 0.553, 20.527], [6.651, 3.91, 18.284], [2.693, 9.3, 20.808], [9.909, 4.162, 16.587], [9.359, 4.051, 20.328], [10.306, 1.763, 18.094], [3.69, 4.67, 17.73], [6.582, 1.256, 12.708], [0.966, 7.475, 18.32], [4.059, 2.303, 22.297], [8.456, 0.444, 18.089], [0.107, 0.549, 21.914], [4.112, 0.554, 20.333], [9.308, 2.302, 22.288], [2.696, 2.302, 20.817], [7.943, 5.8, 20.805], [9.306, 5.805, 22.284], [6.502, 9.296, 22.333], [2.212, 2.383, 18.747], [1.25, 2.301, 22.341], [5.358, 0.547, 21.918], [4.11, 4.05, 20.333], [3.625, 7.408, 14.103], [7.875, 2.401, 18.781], [6.828, 4.048, 20.526], [5.661, 1.61, 16.146], [5.356, 7.548, 21.911], [7.152, 3.197, 16.388], [5.357, 4.049, 21.918], [7.945, 2.3, 20.81], [7.573, 7.485, 16.709], [2.836, 9.418, 18.627], [1.579, 4.051, 20.527], [7.835, 5.638, 18.563], [5.865, 3.751, 14.553], [9.357, 7.549, 20.322], [6.829, 0.549, 20.523], [0.256, 9.446, 18.328], [0.12, 9.066, 14.486], [0.896, 4.246, 15.128], [0.104, 4.051, 21.916], [8.922, 6.052, 16.818], [2.693, 5.802, 20.811], [1.249, 5.803, 22.335], [9.361, 0.554, 20.326], [10.653, 7.146, 16.403], [4.107, 7.548, 20.327], [6.502, 2.297, 22.337], [1.42, 0.592, 18.164], [6.603, 0.66, 17.441], [4.783, 8.462, 17.538], [2.555, 1.13, 14.518], [1.3, 1.76, 12.669], [5.401, 5.648, 18.212], [7.713, 5.223, 15.337], [2.791, 9.701, 13.756], [0.104, 7.55, 21.908], [7.727, 9.176, 18.764], [1.576, 7.551, 20.516], [4.059, 9.298, 22.283], [7.943, 9.299, 20.803], [1.571, 7.801, 15.005], [2.536, 6.03, 18.704], [6.827, 7.55, 20.516], [1.251, 9.297, 22.333], [6.422, 7.578, 18.216], [9.308, 9.301, 22.278], [4.057, 5.803, 22.288], [10.412, 5.8, 18.497], [8.233, 5.59, 11.729], [3.485, 8.681, 17.644], [9.037, 0.001, 16.232], [5.986, 0.116, 14.834], [4.156, 5.006, 13.895], [3.99, 5.328, 15.835], [4.935, 3.077, 17.672], [3.688, 1.104, 16.034], [9.608, 0.977, 13.836], [2.51, 8.123, 16.767], [2.619, 2.624, 11.086], [6.96, 4.119, 15.347]]}, "run_times": ["melt and quench of 2 cells with the learned potential PET-MAD, 64 runs (156 atoms): 2,902 to 4,770 s each on 4 vCPUs (AMD EPYC).", "r²SCAN relaxation, 127 runs (156 atoms): 248 to 3,036 s each on 16 vCPUs (AMD EPYC, Intel Xeon).", "HSE06 single point, 4 runs (156 atoms): 382 to 562 s each on 16 vCPUs (AMD EPYC)."]}